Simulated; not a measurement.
{"property": "binding energies and charge levels of a defect pair", "host": "Hf₀.₅Zr₀.₅O₂ in hafnia's polar orthorhombic form, with Hf and Zr in alternate (001) planes", "formula": "HfZrO4", "space_group": "Pc", "defect": "Al on a site of Zr next to Y on a site of Hf", "symbol": "Al_Zr–Y_Hf", "method": "The defects' values and the gaps are calculated by DFT, and not measured. The main ones are the hybrid HSE06's, with PBE0's and r²SCAN's beside them where those were obtained. The program is the DFT code, a plane-wave PAW code, at 420 eV, with one mean-value k-point in each supercell. In every functional the cell is held at r²SCAN's lattice, and the host's sites and the distances between them are r²SCAN's. At each charge r²SCAN relaxed many starts in the small cell (sites, bonds made or broken, spins and random moves), and the best of those in the main cell. HSE06 then relaxed the best few at the charges that might be stable, with further starts where a carrier might settle on one atom. PBE0, whose gap is wider, relaxed HSE06's lowest states again. Charged cells have Kumagai and Oba's correction (Phys. Rev. B 89, 195205), by our own code, with the static permittivity. Band edges are the perfect crystal's in the same functional, a hybrid's from a coarse mesh plus r²SCAN's change to a fine one, and they aren't shifted to the measured gap. As a check of the size, r²SCAN's lowest structures were relaxed again in the large cell. There is no spin–orbit coupling, dispersion term or vibrational energy. Each run's spin is collinear and fixed. Open shells with no net spin were tried only on dangling bonds in a covalent crystal, or where some moments had turned over by themselves. Holes on separate anions were mostly tried only with parallel spins, so their net spin is undecided.", "known_error": "Against 60 measured levels of pairs, most of them in Si and none a deep one in an oxide, this method's HSE06 missed by 0.09 eV on average and by at most 0.42, so close levels or spins may be in the wrong order, and 14 of the 60 came out metastable or at or beyond a band's edge. Against 18 measured binding energies HSE06 missed by 0.21 eV on average and by at most 0.74, nearly always binding too strongly. Other functionals' values weren't checked against measurements. Levels in wide-gap oxides and nitrides are probably less sure, since they move with the share of exact exchange. The large cell moved about 95% of r²SCAN's levels and bindings by 0.09 eV or less, though it tends to move a layered host's further. Searching 61 defects again, with three times the random moves, found a lower state in HSE06 for 5 of them, by 0.2 to 0.5 eV, and at 7 of 183 stable charges.", "definitions": "The two parts are nearest neighbours of their kinds of site, and an interstitial lies beside its partner or on an atom beside it. A binding energy is the separate parts' energy less the pair's, so it's positive where they attract. At a fixed charge the parts share it in the cheapest way that their counted states allow, which may leave a hole (h⁺) or an electron (e⁻) to the crystal. At a given Fermi level each has its own stable charge, and electrons come and go at that level. A neutral defect is the lowest of its neutral state and its charged ones with their carriers given to the crystal, at the band's edge or self-trapped. Each charge has the lowest sites, shape and spin that were found for it, so a level may join states on unlike sites. Levels are thermodynamic. Stable charges, structures and unlabelled values are HSE06's. A level at or just beyond an edge is of a localised state, and may lie inside the real gap, above all where HSE06's is too narrow. Another functional's values are for the same charges, from its own valence band, and may lie outside its own gap. They're left out where no such state was obtained in it, or its lowest isn't counted. A state isn't counted if a carrier has over 30% of its weight spread on the far half of the atoms, so shallow, hydrogen-like levels are missing, and such a donor or acceptor shows as charged across the gap. Nor is one in which the host breaks down at an extreme charge, by joining its anions with more holes than the parts bring or by further atoms leaving their sites, though most that have a milder charge's shape do count, as do most pairs with v_O at +2. Such states weren't searched in full. A state's energy is its cell's less the perfect cell's, with its electrons exchanged at the valence band's top and no reservoir for its atoms. Its nearest atoms are in Å from its middle. An atom's moment is the spin in its share of the cell, which can be a neighbour's dangling bond's. A small v is a vacancy.", "notes_with_values_in_HSE06_unless_they_name_another_method": ["At charges of +5 and above the search is much less sure in this polar host. In HSE06, like defects in polar HfO₂ and Hf₀.₅Zr₀.₅O₂ differed there by up to 2 eV.", "Some of these results are doubtful; see the notes after them."], "band_gap_eV": {"HSE06": 5.58, "PBE0": 6.35, "r2SCAN": 4.47}, "binding_energies": {"at_fixed_charge": [{"reaction": "Al_Zr(+1) + Y_Hf(0) → Al_Zr–Y_Hf(+1)", "doubt": "Undecided, since in HSE06 it would move by -0.8 eV with the rearranged states that aren't counted.", "binding_eV": {"HSE06": 1.35, "PBE0": 1.35, "r2SCAN": 0.91, "r2SCAN_in_the_large_cell": 0.95}}, {"reaction": "Al_Zr(0) + Y_Hf(0) → Al_Zr–Y_Hf(0)", "doubt": "Undecided, since in HSE06 it would move by -1.0 eV with the rearranged states that aren't counted.", "binding_eV": {"HSE06": 1.34, "PBE0": 1.34, "r2SCAN": 0.84, "r2SCAN_in_the_large_cell": 0.83}}, {"reaction": "Al_Zr(-1) + Y_Hf(-1) → Al_Zr–Y_Hf(-2)", "binding_eV": {"HSE06": -0.01, "PBE0": -0.01, "r2SCAN": -0.01, "r2SCAN_in_the_large_cell": -0.05}}], "by_fermi_level_in_HSE06": [{"fermi_level": "the host's own trapped hole's", "reaction": "Al_Zr(+1) + Y_Hf(+1) + e⁻ → Al_Zr–Y_Hf(+1)", "doubt": "Undecided, since in HSE06 it would move by -0.8 eV with the rearranged states that aren't counted.", "binding_eV": {"HSE06": 1.23}}, {"fermi_level": "mid-gap", "reaction": "Al_Zr(-1) + Y_Hf(-1) → Al_Zr–Y_Hf(-2)", "binding_eV": {"HSE06": -0.01}}, {"fermi_level": "the conduction band's bottom", "reaction": "Al_Zr(-1) + Y_Hf(-1) → Al_Zr–Y_Hf(-2)", "binding_eV": {"HSE06": -0.01}}], "between_neutral_defects_in_HSE06": {"binding_eV": {"HSE06": 1.34}, "with_their_carriers_in_the_crystal": []}}, "stable_charges_in_HSE06": [1, 0, -2], "charge_transition_levels": [{"transition": "(+1/0)", "above_valence_band_eV": {"HSE06": 0.53, "PBE0": 0.91, "r2SCAN": -0.03, "r2SCAN_in_the_large_cell": 0.01}, "below_conduction_band_in_HSE06_eV": 5.05}, {"transition": "(0/-2)", "above_valence_band_eV": {"HSE06": 1.49, "PBE0": 1.87, "r2SCAN": 0.62, "r2SCAN_in_the_large_cell": 0.64}, "below_conduction_band_in_HSE06_eV": 4.1}], "levels_of_metastable_charges_between": [{"transition": "(0/-1)", "above_valence_band_eV": {"HSE06": 1.73, "r2SCAN": 0.68}, "below_conduction_band_in_HSE06_eV": 3.86}, {"transition": "(-1/-2)", "above_valence_band_eV": {"HSE06": 1.24, "r2SCAN": 0.56}, "below_conduction_band_in_HSE06_eV": 4.34}], "parts_alone": {"Al_Zr": {"stable_charges_in_HSE06": [1, 0, -1], "charge_transition_levels": [{"transition": "(+1/0)", "above_valence_band_eV": {"HSE06": 0.52, "PBE0": 0.9, "r2SCAN": -0.1, "r2SCAN_in_the_large_cell": -0.11}, "below_conduction_band_in_HSE06_eV": 5.06}, {"transition": "(0/-1)", "above_valence_band_eV": {"HSE06": 1.02, "PBE0": 1.4, "r2SCAN": 0.35, "r2SCAN_in_the_large_cell": 0.35}, "below_conduction_band_in_HSE06_eV": 4.56}]}, "Y_Hf": {"stable_charges_in_HSE06": [1, 0, -1], "charge_transition_levels": [{"transition": "(+1/0)", "above_valence_band_eV": {"HSE06": 0.47, "PBE0": 0.84, "r2SCAN": -0.15, "r2SCAN_in_the_large_cell": -0.12}, "below_conduction_band_in_HSE06_eV": 5.11}, {"transition": "(0/-1)", "above_valence_band_eV": {"HSE06": 0.6, "PBE0": 0.98, "r2SCAN": 0.04, "r2SCAN_in_the_large_cell": 0.05}, "below_conduction_band_in_HSE06_eV": 4.98}]}}, "states": [{"method": "HSE06", "charge": 1, "stable_for_fermi_levels_eV": [0.0, 0.53], "net_spin_μB": 1, "structure": "One Al lies 0.47 Å from a 7-fold site of Zr, with 6 O at 1.84 to 2.14 Å. One Y lies on a 7-fold site of Hf, with 8 O at 2.17 to 3.04 Å. Those two atoms are 3.55 Å apart. Of the host's other atoms, these have drawn together: O–O from 2.73 to 1.47 Å. Of the host's other atoms, these have drawn apart: Zr–O from 2.16 to 3.16 Å. Its largest moments, in μB, are 0.64 on O and 0.30 on O.", "energy_eV": {"HSE06": 15525.022}, "of_which_Kumagai_Oba_correction_eV": -0.151, "nearest_atoms": ["Al 1.04 0.11 1.43", "Y -1.04 -0.11 -1.43", "O 2.49 0.89 2.25", "O -0.08 1.25 2.42", "O 1.28 -1.42 0.35", "O 0.67 -1.05 2.94", "O 0.30 1.20 -0.02", "O -0.18 -1.32 0.41", "O -1.95 -1.91 -2.25", "O -2.47 0.96 -0.14", "O 0.07 1.30 -2.75", "O -2.69 0.95 -2.76", "O 0.85 -1.23 -2.35", "O 2.96 1.07 -0.29", "O 3.14 -1.71 -2.12"], "next_state_found": {"method": "HSE06", "higher_by_eV": {"HSE06": 0.05}, "net_spin_μB": 1, "structure": "One Al lies 0.47 Å from a 7-fold site of Zr, with 6 O at 1.84 to 2.13 Å. One Y lies on a 7-fold site of Hf, with 8 O at 2.17 to 2.97 Å. Those two atoms are 3.56 Å apart. Of the host's other atoms, these have drawn together: O–O from 2.73 to 1.46 Å. Of the host's other atoms, these have drawn apart: Zr–O from 2.16 to 3.21 Å. Its largest moments, in μB, are 0.76 on O."}}, {"method": "HSE06", "charge": 0, "stable_for_fermi_levels_eV": [0.53, 1.49], "net_spin_μB": 0, "structure": "One Al lies 0.48 Å from a 7-fold site of Zr, with 6 O at 1.84 to 2.11 Å. One Y lies on a 7-fold site of Hf, with 8 O at 2.18 to 3.00 Å. Those two atoms are 3.56 Å apart. Of the host's other atoms, these have drawn together: O–O from 2.73 to 1.47 Å. Of the host's other atoms, these have drawn apart: Zr–O from 2.16 to 3.16 Å.", "energy_eV": {"HSE06": 15525.557}, "of_which_Kumagai_Oba_correction_eV": 0, "nearest_atoms": ["Al 1.05 0.12 1.43", "Y -1.05 -0.12 -1.43", "O 2.50 0.90 2.24", "O -0.06 1.25 2.42", "O 1.31 -1.40 0.33", "O 0.69 -1.04 2.94", "O 0.31 1.21 -0.01", "O -0.15 -1.30 0.43", "O -2.00 -1.89 -2.28", "O -2.46 0.97 -0.12", "O 0.06 1.33 -2.73", "O 0.68 -1.22 -2.38", "O -2.69 0.95 -2.76", "O 2.99 1.05 -0.32"], "next_state_found": {"method": "HSE06", "higher_by_eV": {"HSE06": 0.04}, "net_spin_μB": 0, "structure": "One O lies between the sites, with 1 O at 1.46 Å, 1 Al at 1.83 Å and 1 Y at 2.39 Å. One Al lies 0.50 Å from a 7-fold site of Zr, with 6 O at 1.82 to 2.30 Å. One Y lies on a 7-fold site of Hf, with 8 O at 2.14 to 2.92 Å. A 3-fold site of O is empty, 1.06 Å from the O, 2.48 Å from the Al and 2.18 Å from the Y."}}, {"method": "HSE06", "charge": -1, "stable_for_fermi_levels_eV": null, "net_spin_μB": 1, "structure": "One Y lies on a 7-fold site of Hf, with 7 O at 2.13 to 2.43 Å. One Al lies 0.36 Å from a 7-fold site of Zr, with 6 O at 1.91 to 2.01 Å. Those two atoms are 3.92 Å apart. Its largest moments, in μB, are 0.82 on O and 0.10 on O.", "energy_eV": {"HSE06": 15527.283}, "of_which_Kumagai_Oba_correction_eV": 0.29}, {"method": "HSE06", "charge": -2, "stable_for_fermi_levels_eV": [1.49, 5.58], "net_spin_μB": 0, "structure": "One Y lies on a 7-fold site of Hf, with 8 O at 2.14 to 3.07 Å. One Al lies 0.30 Å from a 7-fold site of Zr, with 6 O at 1.86 to 2.10 Å. Those two atoms are 3.65 Å apart.", "energy_eV": {"HSE06": 15528.528}, "of_which_Kumagai_Oba_correction_eV": 0.716, "nearest_atoms": ["Y 0.23 -1.23 -1.33", "Al -0.23 1.23 1.33", "O 0.82 -0.12 0.60", "O -0.64 0.34 2.95", "O 1.21 2.28 2.25", "O -1.77 0.32 0.41", "O -1.34 2.65 2.38", "O -0.97 2.60 -0.09", "O -0.71 0.43 -2.30", "O -1.18 -2.41 -0.08", "O 2.07 -0.25 -2.22", "O 1.56 -2.67 -0.08", "O 1.38 -2.74 -2.70", "O -1.38 -2.40 -2.71", "O 1.72 2.55 -0.32"], "next_state_found": {"method": "HSE06", "higher_by_eV": {"HSE06": 0.06}, "net_spin_μB": 0, "structure": "One Al lies on a 7-fold site of Zr, with 6 O at 1.91 to 2.14 Å. One Y lies on a 7-fold site of Hf, with 7 O at 2.14 to 2.45 Å. Those two atoms are 3.89 Å apart."}}], "search": {"charges_tried": [-4, -3, -2, -1, 0, 1, 2], "r2SCAN_relaxations_in_the_small_cell": 345, "r2SCAN_relaxations_in_the_main_cell": 40, "HSE06_relaxations": 38}, "host_crystal": {"lattice": "relaxed in r²SCAN", "primitive_cell_Å": ["0.0000 5.0513 0.0000", "-0.0078 0.0000 5.0786", "5.2656 0.0000 -0.0080"], "atoms_Å": ["Hf 0.1747 1.1744 0.0010", "Zr 5.1052 3.8692 2.5347", "Zr 2.4724 1.1821 2.5387", "Hf 2.8075 3.8769 -0.0031", "O 0.6838 2.1651 1.8207", "O 4.5383 2.8609 4.3656", "O 1.9054 2.1904 4.3696", "O 3.3166 2.8862 1.8166", "O 1.2180 4.8622 3.8199", "O 4.0558 0.1906 1.2611", "O 1.4230 4.8608 1.2651", "O 3.8508 0.1891 3.8159"], "static_permittivity_in_r2SCAN_xx_yy_zz": [20.5, 25.8, 24.5], "supercells": {"small": {"atoms": 96, "nearest_image_Å": 10.5}, "main": {"atoms": 144, "nearest_image_Å": 12.5, "matrix": [[-2, 1, -1], [1, -2, -1], [-1, -2, 1]], "k_point": [0.188, 0.187, -0.25]}, "large": {"atoms": 312, "nearest_image_Å": 16}}}, "notes_on_the_results": {"notes_with_values_in_HSE06_unless_they_name_another_method": ["Al_Zr–Y_Hf(+1) has more bonds between the host's anions than at -2, so its further holes may be held by the rearranged host as much as by the defect.", "Al_Zr–Y_Hf(+1) has a state in which atoms of the host have joined or left their sites to take the further holes, which isn't counted. It would lie under the less positive charges for a Fermi level below 0.96 eV. The state that is given lies 0.42 eV above it.", "Al_Zr–Y_Hf(+2) has a state in which atoms of the host have joined or left their sites to take the further holes, which isn't counted. It would lie under the less positive charges for a Fermi level below 1.14 eV.", "As the cell gives it, Al_Zr would also take the charge -5 within 0.5 eV of the conduction band. That isn't counted, as those electrons may be the host's own, and so may those of any level as near to that band.", "Al_Zr(+1) has a state in which atoms of the host have joined or left their sites to take the further holes, which isn't counted. It would lie under the less positive charges for a Fermi level below 1.30 eV. The state that is given lies 1.07 eV above it.", "Al_Zr(+2) has a state in which atoms of the host have joined or left their sites to take the further holes, which isn't counted. It would lie under the less positive charges for a Fermi level below 1.14 eV.", "As the cell gives it, Y_Hf would also take the charge -5 within 0.5 eV of the conduction band. That isn't counted, as those electrons may be the host's own, and so may those of any level as near to that band.", "Y_Hf(+1) has a state in which atoms of the host have joined or left their sites to take the further holes, which isn't counted. It would lie under the less positive charges for a Fermi level below 0.85 eV. The state that is given lies 0.62 eV above it.", "Y_Hf(+2) has a state in which atoms of the host have joined or left their sites to take the further holes, which isn't counted. It would lie under the less positive charges for a Fermi level below 0.67 eV.", "In HSE06 the host traps a hole by itself, 0.34 eV from the band's edge, so a further one that a defect holds no more than 0.05 eV deeper isn't counted."]}, "run_times": ["search of many r²SCAN relaxations, four at a time, in the small cell, 9 runs (96 atoms): 1,190 to 3,175 s each on 16 vCPUs (AMD EPYC).", "r²SCAN relaxation, in the main cell, 41 runs: 65 to 466 s each on 8 vCPUs (AMD EPYC, Intel Xeon).", "HSE06 band edges, in the primitive cell (12 atoms): 27 s on 32 vCPUs (AMD EPYC).", "r²SCAN band edges, in the primitive cell, 2 runs (12 atoms): 9 to 48 s each on 32 vCPUs (AMD EPYC).", "HSE06 relaxation, in the main cell, 39 runs: 7 to 31 s each on one H100.", "r²SCAN relaxation, in the large cell: 78 s on 32 vCPUs (AMD EPYC).", "r²SCAN relaxation, in the large cell, 4 runs: 7 to 17 s each on one H100.", "PBE0 relaxation, in the main cell, 5 runs: 6 to 15 s each on one H100.", "PBE0 band edges, in the primitive cell (12 atoms): 24 s on 32 vCPUs (AMD EPYC)."]}